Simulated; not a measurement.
{"formula": "PdAgAu2", "space_group": "P4/mmm", "property": "optical response and colour of a metal", "method": {"name": "r²SCAN", "program": "dft", "known_error": "In our tests on 21 metals, its reflectance near 633 nm missed the measured one by 4 percentage points in the median, but by 19 to 28 in copper, TiN and AuAl₂, and in an earlier test by 38 in VN."}, "notes": ["The spectrum is that of independent particles, without local fields or spin–orbit coupling. The free electrons' damping isn't calculated, but taken as 0.1 eV. The transitions between bands are smeared by 0.1 eV, and their lifetimes, which would smooth peaks and dips, are left out.", "A reflectance is a flat surface's at normal incidence, and the colour is that of its mirror reflection in daylight. They and ε are means over polarisations. The film is free-standing and has that mean ε, and the sunlight is AM1.5G. The sphere is far smaller than the wavelength, and a value for a range is a mean over photon energy. The dip is the lowest clear local minimum from 390 to 750 nm, and its place is only rough.", "r²SCAN puts the filled d bands of Ag and Au too high, so any transitions from them begin too low, in a true metal by some tenths of an eV.", "The lowest plasmon is taken as the first energy at which ε₁ rises through zero with an ε₂ under 2, or under 5 if that zero is sharp. The strongest peak of energy loss can lie far higher. Over 8 eV ε₁ often grazes zero, so the plasmon can be many eV wide, and another zero could have counted. Its energy hasn't been tested against measurement."], "caution": "The crystal's structure or ground state is in some doubt; see the notes after the results.", "values": {"unscreened_plasma_energy_of_free_electrons_eV": 7.04, "least_unscreened_plasma_energy_over_polarisations_eV": 6.58, "polarisation_of_plasmon_and_onset": "none, as they are those of the mean ε", "lowest_plasmon_eV": 21.64, "interband_onset_eV": null, "reflectance_percent": {"450 nm": 51, "550 nm": 52, "633 nm": 62, "650 nm": 63}, "permittivity_at_633_nm": {"ε1": -8.0, "ε2": 13}, "dip_in_reflectance": {"wavelength_nm": 500, "reflectance_percent": 47}, "interband_ε2": {"0.5 eV": 18, "0.75 eV": 16, "1 eV": 14, "1.25 eV": 15, "1.5 eV": 17, "2 eV": 12, "3 eV": 12, "5 eV": 4.8}, "plasmonic_quality_−ε1/ε2_at_633_nm": 0.61, "colour_CIELAB": {"L*": 78, "a*": 8, "b*": 3, "C*": 8}, "sunlight_absorbed_by_an_opaque_piece_percent": 34, "daylight_through_a_10_nm_film_percent": 35, "width_of_hyperbolic_range_eV": 0.0, "absorption_of_a_small_sphere_in_water_um2_per_um3": {"400 to 700 nm": 21, "700 to 1350 nm": 5.6}, "mean_interband_ε2_from_800_to_2500_nm": 15}, "structure": {"cell": {"a": 4.058, "c": 4.064}, "sites": [["Pd", "1a", 0, 0, 0], ["Ag", "1c", 0.5, 0.5, 0], ["Au", "2e", 0, 0.5, 0.5]], "relaxed_in": "r²SCAN", "starting_structure": "a calculated one from the Alexandria database"}, "ground_state": {"method": "r²SCAN", "program": "dft", "energy_above_hull_meV_per_atom": 0, "magnetic_order": "none"}, "notes_on_the_results": {"notes": ["The free electrons' plasma energy is 7.04 eV (7.3 across c and 6.6 along c). The mean ε₁ first rises through zero at 6.24 eV, but with an ε₂ of 3.8 that is too damped to count as a plasmon. With such a loss a zero counts only if its width is under a fifth of its energy, and this one's width is more than that energy. The lowest zero that is sharp, or has little loss, is the plasmon at 21.64 eV.", "Up to 8 eV, the mean ε₂ of the transitions between bands has local peaks of 17 at 1.5 eV and 14 at 2.8 eV. It is already over 1 at 0.3 eV, the lowest energy that is looked at, so no onset is given. A clear window, in which it stays under 1 just above the plasmon, is looked for only where the plasmon lies under 5 eV.", "At 633 nm, depending on the polarisation, it reflects 63% across c and 60% along c, a contrast of 3 points.", "The absorption of a small sphere of it in water has no strong, clear peak between 0.5 and 5 eV, but rises to 87 μm² per μm³ by 5 eV. The sphere's plasmon needs ε₁ near −3.5 and a small ε₂.", "From 5.64 eV to 6.40 eV, ε₁ is negative for one polarisation and positive for another. But to count as hyperbolic it has to be larger in size than ε₂ in both, and no such range is 0.05 eV wide. Within that stretch it comes nearest at 6.05 eV, where ε is −0.23 + 3.9i across c and 0.24 + 4.0i along c.", "The remaining notes are on the crystal's structure and ground state.", "Learned potentials relaxed some other structures of this formula and put them higher, and DFT didn't calculate them, so one may still be lower."]}, "run_times": {"this_property": ["r²SCAN single point with independent-particle optics (4 atoms, 864 k-points, 64 bands, k·p interpolation between the k-points): 39 s on 4 vCPUs (AMD EPYC)."]}}